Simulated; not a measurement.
{"formula": "CsAcSe2", "space_group": "R-3m", "property": "refractive index and optical absorption", "method": {"name": "r²SCAN+rVV10 by independent particles, moved to HSE06's gap, without excitons, local fields, phonons or spin–orbit coupling", "program": "dft", "known_error": "In our tests on 54 crystals with direct gaps over 1.2 eV, it missed the refractive index measured below the gap by 3% on average, while Abbe numbers were about a quarter too high, and absorption near the edge was often only half the measured."}, "notes": ["The onsets share the error of HSE06's gap. In our tests on 150 semiconductors to which it gave 1 to 4 eV, HSE06 missed the measured gap by 0.3 eV on average, and was up to about 1 eV too narrow in ionic ones.", "Coordinates of k are in the reciprocal axes of the conventional cell.", "The remaining notes are on the crystal's structure and ground state.", "The gap in r²SCAN+rVV10 is typically 20 to 30% too narrow, by our tests.", "With spin–orbit coupling a gap in r²SCAN+rVV10 is usually too narrow, so it needn't be nearer the real one than the gap without."], "caution": "Some of these results are doubtful; see the notes after them.", "values": {"refractive_index_at_long_wavelengths": 2.15, "electronic_permittivity": 4.64, "refractive_index_at_589_nm": 2.26, "refractive_index_at_589_nm_by_polarisation": {"across c": 2.29, "along c": 2.2}, "birefringence_at_long_wavelengths": 0.071, "birefringence_at_589_nm": 0.093, "abbe_number": 13, "onset_of_direct_absorption_at_1_per_μm_eV": 3.39, "onset_above_band_gap_eV": 0.2, "onset_of_direct_absorption_at_10_per_μm_eV": 3.58, "direct_absorption_at_589_nm_per_μm": 0, "efficiency_of_an_ideal_solar_cell_0.5_μm_thick_by_direct_absorption_percent": 1.6}, "structure": {"cell": {"a": 4.597, "c": 25.046}, "sites": [["Cs", "3a", 0, 0, 0], ["Ac", "3b", 0, 0, 0.5], ["Se", "6c", 0, 0, 0.233]], "relaxed_in": "r²SCAN+rVV10", "starting_structure": "a calculated one from the Alexandria database"}, "ground_state": {"method": "r²SCAN+rVV10", "program": "dft", "energy_above_hull_meV_per_atom": 0, "magnetic_order": "none"}, "notes_on_the_results": {"notes": ["Every transition is moved up by 0.53 eV, which makes the least direct gap 3.39 eV, as in HSE06. The band gap in HSE06 is 3.19 eV, and without phonons nothing is absorbed between the two.", "The transition across r²SCAN+rVV10's least direct gap, at the zone-boundary point k = (0, 0.5, 1), is allowed: its Kane energy 2|p|²/m is 2.33 eV, as a mean over polarisations (2.5 across c and 2.0 along c). That is summed over the 2 transitions within about 0.03 eV of the lowest.", "The polarisations' onsets lie close together: their spread, from where one reaches 1 per μm to where all do, is 0.01 eV.", "Up to 10 eV, the mean ε₂, smoothed by 0.1 eV, has peaks of 4.5 at 4.4 eV and 7.5 at 7.1 eV.", "Sunlight (AM1.5G) offers 1.1 mA/cm² above the band gap of 3.19 eV, of which a film 500 nm thick on a mirror, with no reflection at its front, absorbs 0.6 by direct transitions. With only the radiative loss of a perfect absorber with that gap, a film's efficiency would be 1.6%.", "Spin–orbit coupling, which is left out, narrows the least direct gap by 0.24 eV, and may move the onsets by as much."]}, "run_times": {"this_property": ["HSE06 single point with band energies (4 atoms, 64 k-points, bands at 3 k-points): 19 s on 16 vCPUs (Intel Xeon).", "r²SCAN+rVV10 single point with independent-particle optics, 2 runs (4 atoms, 108 k-points): 13 s (1 k-point for the optics, 23 empty bands) and 2.3 min (39 empty bands, k·p interpolation between the k-points) on 4 vCPUs.", "Together these used 15 vCPU-minutes."]}}